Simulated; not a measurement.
{"formula": "EuAgP4O12", "space_group": "P2_1/c", "property": "relaxed structure and formation energy", "method": {"name": "r²SCAN", "program": "dft", "known_error": "On oxides and halides in our tests, it missed measured formation enthalpies by 0.07 eV per atom and volumes by 1% on average. Its competing phases and elements may have used any of our builds. Put on one zero, their energies agreed within 0.13 meV per atom in nine of ten, but about one magnetic run in fifty ended in another state."}, "notes": ["The hull is built from a list of measured and predicted phases of these elements, in the same method. Most of those were relaxed by a learned potential and then loosely by DFT, which in a few left the potential's cell as it was.", "In our tests the cohesive energies of 22 transition metals missed by 0.4 eV per atom on average, and a compound carries its elements' errors in proportion.", "A label such as P1 counts that element's sites, in the structure's order.", "Our list of phases has no other structure of this formula, so none was compared.", "r²SCAN puts Eu's filled 4f levels too high, which narrows the gap of a compound of divalent Eu or closes it, and its volume can be 5% too small. It also binds trivalent Eu too weakly, by about 0.6 eV for each Eu atom beyond its usual error, in our test against measurement.", "Beside the open 4f shell of trivalent Ce, Eu or Yb, the gap in r²SCAN usually opens at the 4f levels, and was 4 to 8 times too narrow in our tests on five oxides.", "r²SCAN can choose the wrong magnetic order, or give one to a crystal that really has none."], "caution": "Some of these results are doubtful; see the notes after them.", "structure": {"cell": {"a": 7.245, "b": 13.119, "c": 12.327, "beta": 126.63}, "sites": [["Ag", "4e", 0.0667, 0.2233, 0.0652], ["Eu", "4e", 0.4908, 0.2173, 0.9772], ["P", "4e", 0.0322, 0.5898, 0.7992], ["P", "4e", 0.0476, 0.6273, 0.1962], ["P", "4e", 0.3609, 0.6145, 0.7375], ["P", "4e", 0.5015, 0.6006, 0.2543], ["O", "4e", 0.0856, 0.0216, 0.3655], ["O", "4e", 0.114, 0.2107, 0.3916], ["O", "4e", 0.1241, 0.5801, 0.7095], ["O", "4e", 0.1653, 0.6309, 0.3445], ["O", "4e", 0.1772, 0.662, 0.9143], ["O", "4e", 0.2201, 0.108, 0.794], ["O", "4e", 0.2331, 0.6236, 0.1653], ["O", "4e", 0.3041, 0.6441, 0.6039], ["O", "4e", 0.387, 0.1062, 0.0974], ["O", "4e", 0.3971, 0.1663, 0.2977], ["O", "4e", 0.482, 0.6899, 0.849], ["O", "4e", 0.49, 0.0133, 0.7063]], "relaxed_in": "r²SCAN", "before_relaxation": {"source": "a measured one from the Crystallography Open Database", "space_group": "P2_1/c", "cell": {"a": 7.232, "b": 13.145, "c": 12.27, "beta": 125.69}, "sites": [["Ag", "4e", 0.0666, 0.2233, 0.0665], ["Eu", "4e", 0.4897, 0.2179, 0.9775], ["P", "4e", 0.0357, 0.5902, 0.7992], ["P", "4e", 0.0465, 0.6266, 0.1951], ["P", "4e", 0.3636, 0.6141, 0.7374], ["P", "4e", 0.4983, 0.5999, 0.2519], ["O", "4e", 0.0867, 0.0214, 0.3644], ["O", "4e", 0.1169, 0.2094, 0.3938], ["O", "4e", 0.1263, 0.5798, 0.7085], ["O", "4e", 0.1677, 0.6322, 0.3444], ["O", "4e", 0.1815, 0.6605, 0.9144], ["O", "4e", 0.2162, 0.1081, 0.7945], ["O", "4e", 0.2294, 0.6231, 0.1629], ["O", "4e", 0.3114, 0.6443, 0.6047], ["O", "4e", 0.3907, 0.1049, 0.1003], ["O", "4e", 0.4023, 0.1644, 0.3005], ["O", "4e", 0.4812, 0.6903, 0.8483], ["O", "4e", 0.4871, 0.0133, 0.7039]]}}, "values": {"formation_energy_eV_per_atom": -2.355, "energy_above_hull_meV_per_atom": 0, "cohesive_energy_eV_per_atom": 5.28, "band_gap_eV": 0.09, "gap_is_direct": true, "least_direct_gap_eV": 0.09, "density_g_per_cm3": 4.07, "volume_Å3_per_atom": 13.06, "magnetic_order": "ferromagnetic", "kind_of_order_is_decided_in_this_method": false, "net_moment_μB_per_formula_unit": 6.0, "dimensions_of_bonding": 3, "is_polar": false, "nearest_neighbours_Å": {"P–O": 1.48, "Eu–O": 2.37, "Ag–O": 2.44}, "neighbours": {"Ag": "8 O at 2.44 to 3.08 Å [1 more O at 3.22 Å]", "Eu": "8 O at 2.37 to 2.50 Å", "P1, P2, P3 and P4": "4 O at 1.48 to 1.61 Å", "O1, O3, O7 and O12": "2 P at 1.59 to 1.61 Å (131 to 139° apart)", "O2, O4, O9 and O10": "1 P at 1.49 to 1.50 Å, 1 Eu at 2.41 to 2.49 Å and 1 Ag at 2.51 to 2.79 Å", "O5 and O8": "1 P at 1.49 to 1.50 Å, 1 Ag at 2.44 to 2.45 Å and 1 Eu at 2.43 to 2.50 Å", "O6": "1 P at 1.49 Å and 1 Eu at 2.39 Å", "O11": "1 P at 1.48 Å, 1 Eu at 2.37 Å and 1 Ag at 3.00 Å"}, "shortest_distances_of_other_pairs_Å": {"Ag–P": 3.0, "Ag–Eu": 3.63}, "lowest_mixture_of_other_formulas": [{"formula": "EuP3O9", "space_group": "C222_1", "share_of_atoms": 0.722, "formation_energy_eV_per_atom": -2.577, "structure_is_from": "the Materials Project"}, {"formula": "AgPO3", "space_group": "P2_1/c", "share_of_atoms": 0.278, "formation_energy_eV_per_atom": -1.708, "structure_is_from": "the Materials Project"}], "energy_above_that_mixture_meV_per_atom": -19}, "measured": ["Measured at 298 K: a = 7.232 Å, b = 13.145 Å, c = 12.270 Å and β = 125.69° (Ayadi et al., Acta Crystallographica E, 2009; COD 2220992). The relaxed volume is 0.8% smaller. In the measured cell, the relaxed fractional coordinates put every atom within 0.05 Å of its measured place.", "Measured: volume 13.16 Å³/atom (298 K, diffraction)."], "notes_on_the_results": {"notes": ["DFT reaches this structure both by itself and after a learned potential has taken the relaxation's first steps. No distortion of lower symmetry was looked for, except any that an order of spins or orbitals brings, so the crystal may be unstable against one.", "The lowest orders that were compared lie within 1 meV per magnetic atom of each other, so in this method the crystal would order only below about 10 K, if at all, unless other pairs of spins couple more strongly.", "Through its 8 O, Ag shares faces with 2 Eu, edges with 2 P, and corners with 1 Eu and 5 P. Through its 8 O, Eu shares faces with 2 Ag, and corners with 1 Ag and 8 P. Through its 4 O, P1 shares corners with 1 Ag, 2 Eu and 2 P (P–O–P 131 to 132°). Through their 4 O, P2 and P4 each share an edge with 1 Ag, and corners with 1 Ag, 2 Eu and 2 P (P–O–P 131 to 139°). Through its 4 O, P3 shares corners with 2 Ag, 2 Eu and 2 P (P–O–P 132 to 139°).", "The formation energy is relative to fcc Ag, distorted bcc Eu (antiferromagnetic in r²SCAN), black P (measured enthalpies usually start from red P or else from white P, which lies higher) and O₂ molecules.", "The relaxed crystal is itself among the listed phases, and the Materials Project or the COD lists a sample in its space group.", "Its Eu has a moment of about 6 μB, which marks it as trivalent, or nearly so. The real trivalent ion has no moment in its ground state, since its orbital moment, which is left out here, cancels its spin. r²SCAN also puts its one empty majority-spin 4f level at or just above the Fermi level, which closes any real gap or makes it far too narrow.", "The magnetic order is undecided, since the lowest states are too close to rank with confidence.", "The band gap is direct, at Γ. Both edges of the gap belong to the majority spin. The valence bands are as high at a point near k = (0.17, 0, −0.5), to within 0.01 eV. Here k is in the reciprocal axes of the conventional cell."]}, "run_times": {"relaxation_and_ground_state": ["The learned potential PET-OMat, first guess at the structure, which DFT may not use (72 atoms): 23 s on 4 vCPUs (AMD EPYC).", "r²SCAN single point, 24 runs (spin-polarised): from 26 s (72 atoms, 12 k-points) to 2.6 min (72 atoms, 40 k-points) on 16 vCPUs, summing to 34 min.", "r²SCAN relaxation, 3 runs (72 atoms, spin-polarised): from 44 s (16 k-points, 2 steps) to 2.2 min (40 k-points, 8 steps) on 16 vCPUs (AMD EPYC), summing to 4.0 min.", "r²SCAN single point with band energies, 2 runs (72 atoms, 96 k-points, spin-polarised): 2.4 min (bands at 25 k-points) and 4.2 min (bands at 102 k-points) on 16 vCPUs (AMD EPYC).", "Together these used 12 vCPU-hours."]}}